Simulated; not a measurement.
{"formula": "LiLa2ThS5", "space_group": "Cmc2_1", "property": "orbital make-up of the electronic states", "method": {"name": "r²SCAN, with Löwdin's projections of the states", "program": "our DFT code", "known_error": "In our tests on 61 crystals, our DFT code and VASP agreed within 0.05 eV on a centre and 1 point on a share nine times in ten, but another choice of orbitals often changes a share by 10 to 60% of itself, and typically moves a centre by 0.1 eV, or by 0.3 for an early metal's d and 0.7 for a metal's p."}, "notes": ["Our DFT code projects the states on free atoms' orbitals, made orthogonal by Löwdin's method, and our own script averages over energy, so counts and shares are approximate.", "A shell's centre is the mean energy of the middle 80% of its filled states, over all its element's atoms, and its marks are the means around their 10% and 90% points. Its count includes its share of the bonds, so a formally empty shell has one too.", "Energies are from the Fermi level, and states are counted down to −12 eV, or −17 for La 5d, Th 6d and S 3p. A shell may have gaps between its marks, so its centre is a mean and needn't be a level. Weight in a distant band can pull a mark far out, and the centre too.", "Densities of states are of both spins, and are converged to about 5%, except beside narrow peaks and in dips. Those at the Fermi level are averaged over about 0.1 eV, so beside a steep edge they take in its tail.", "The rest of the states lies in shells that aren't named, such as most elements' outer s, or in no orbital, as between the atoms. Most metals' empty p shells aren't projected on, so their neighbours' counts and shares take in part of that weight.", "The d shells of La and Th are wide enough to take in part of the neighbours' states, so their weight in the filled states and at the Fermi level can be too high.", "The f shell of La is empty in the free atom, so its count is mixed in from other states, and its weight in the filled states and at the Fermi level depends much on the projection.", "The f shell of Th is empty in the free atom, so its count is mixed in from other states, and its weight in the filled states and at the Fermi level depends much on the projection.", "These states are calculated without spin–orbit coupling, which would split Th 5f and Th 6d."], "values": {"filled_shells": {"La 5d": {"electrons_per_atom": 1.7, "centre_eV": null, "lower_mark_eV": null, "upper_mark_eV": -2.0}, "La 4f": {"electrons_per_atom": 0.2, "centre_eV": -3.21, "lower_mark_eV": -4.9, "upper_mark_eV": -0.4}, "Th 6d": {"electrons_per_atom": 2.5, "centre_eV": null, "lower_mark_eV": null, "upper_mark_eV": -0.9}, "Th 5f": {"electrons_per_atom": 0.6, "centre_eV": -3.55, "lower_mark_eV": -5.0, "upper_mark_eV": -1.1}, "S 3p": {"electrons_per_atom": 4.6, "centre_eV": -4.26, "lower_mark_eV": -5.6, "upper_mark_eV": -3.0}}, "states_at_the_fermi_level_per_eV_per_atom": 0.19, "mean_states_per_eV_per_atom_in_ranges_from_the_fermi_level": {"−1.5 to 0 eV": 0.074, "−0.3 to 0 eV": 0.12, "0 to 0.3 eV": 0.28, "0 to 1.5 eV": 2.27}, "shares_at_the_fermi_level_percent": {"La 5d": 42, "Th 6d": 19, "Th 5f": 13, "La 4f": 13, "S 3p": 7, "the rest": 6}, "states_at_the_fermi_level_per_eV_per_atom_of_its_element": {"La 5d": 0.35, "La 4f": 0.11, "Th 6d": 0.32, "Th 5f": 0.22, "S 3p": 0.024}}, "structure": {"cell": {"a": 4.052, "b": 16.874, "c": 12.211}, "sites": [["Li", "4a", 0, 0.0076, 0], ["La", "4a", 0, 0.3762, 0.1769], ["La", "4a", 0, 0.3883, 0.7885], ["Th", "4a", 0, 0.3054, 0.4744], ["S", "4a", 0, 0.0008, 0.6943], ["S", "4a", 0, 0.1398, 0.476], ["S", "4a", 0, 0.191, 0.1344], ["S", "4a", 0, 0.2073, 0.8132], ["S", "4a", 0, 0.4585, 0.415]], "relaxed_in": "r²SCAN", "starting_structure": "a calculated one from the Alexandria database"}, "ground_state": {"method": "r²SCAN", "program": "our DFT code", "energy_above_hull_meV_per_atom": 60, "magnetic_order": "none"}, "notes_on_the_results": {"notes": ["Part of La 5d lies far down, among the s bands, which pull its lower mark down to −12.3 eV, and can pull its centre too, which comes out at −5.06 eV, so neither is given as a value.", "Part of Th 6d lies far down, among the s bands, which pull its lower mark down to −13.1 eV, and can pull its centre too, which comes out at −5.18 eV, so neither is given as a value.", "Within 1.5 eV of the Fermi level the density of states, per eV and atom and averaged over about 0.1 eV, is highest (7.16) at +1.35 eV. Unaveraged, it is under 0.002, as in a gap or a very light band, from about −2.43 to −1.23 eV."]}, "run_times": {"this_property": ["Our DFT code, r²SCAN single point with density of states (18 atoms, 243 k-points, 1,734-point k-mesh for the density of states): 6.6 min on 16 vCPUs (Intel Xeon)."]}}